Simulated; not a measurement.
{"formula": "Ca3ScSe4", "space_group": "P4/mmm", "property": "Bader charges", "method": {"name": "r²SCAN, with Bader's analysis of the density", "program": "our DFT code", "known_error": "In our tests on over 100 crystals, our DFT code's and VASP's mean charges of an element differed by 0.01 e in the median, and by about 0.3 e at most, in perchlorates, where our DFT code's match a calculation with all the electrons."}, "notes": ["A Bader charge is not an oxidation state: in a salt it's usually smaller, and in an alloy it also counts how the atoms share the space.", "Our own script averages the atoms' charges, and gives any maximum of the density on a bond between two like atoms of a non-metal or metalloid to those atoms.", "Electrons between the atoms, as in an electride, count as an atom's unless the density has a maximum there."], "structure": {"cell": {"a": 4.102, "c": 11.623}, "sites": [["Ca", "1a", 0, 0, 0], ["Ca", "2h", 0.5, 0.5, 0.2542], ["Sc", "1b", 0, 0, 0.5], ["Se", "1c", 0.5, 0.5, 0], ["Se", "1d", 0.5, 0.5, 0.5], ["Se", "2g", 0, 0, 0.2602]], "relaxed_in": "r²SCAN", "starting_structure": "a calculated one from the Open Quantum Materials Database"}, "values": {"mean_charges_e": {"Ca": 1.47, "Sc": 1.65, "Se": -1.51}, "mean_basin_volumes_Å3": {"Ca": 13.4, "Sc": 12.9, "Se": 35.6}}, "ground_state": {"method": "r²SCAN", "program": "our DFT code", "energy_above_hull_meV_per_atom": 56, "magnetic_order": "none"}, "run_times": {"this_property": ["Our DFT code, r²SCAN single point with Bader charges (8 atoms, 432 k-points): 11 s on 4 vCPUs (AMD EPYC)."]}}